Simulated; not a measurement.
{"formula": "Ba2MgRh", "space_group": "R3m", "property": "relaxed structure and formation energy", "method": {"name": "r²SCAN+rVV10", "program": "dft", "known_error": "On layered crystals in our tests, it missed measured formation enthalpies by 0.08 eV per atom and volumes by 1.9% on average. Its competing phases and elements may have used any of our builds. Put on one zero, their energies agreed within 0.13 meV per atom in nine of ten, but about one magnetic run in fifty ended in another state."}, "notes": ["A learned potential took the relaxation's first steps, and DFT finished it. No distortion of lower symmetry was looked for, except any that an order of spins or orbitals brings, so the crystal may be unstable against one.", "The hull is built from a list of measured and predicted phases of these elements, in the same method. Most of those were relaxed by a learned potential and then loosely by DFT, which in a few left the potential's cell as it was.", "In our tests the cohesive energies of 22 transition metals missed by 0.4 eV per atom on average, and a compound carries its elements' errors in proportion.", "The states at the Fermi level are averaged over about 0.1 eV.", "A label such as Ba1 counts that element's sites, in the structure's order.", "The formation energy is relative to bcc Ba, hcp Mg and fcc Rh.", "Our list of phases has no other structure of this formula, so none was compared.", "r²SCAN+rVV10 can give a metal moments that are too large, or that the real one lacks, and can choose the wrong order."], "caution": "Some of these results are doubtful; see the notes after them.", "structure": {"cell": {"a": 4.582, "c": 25.166}, "sites": [["Ba", "3a", 0, 0, 0], ["Ba", "3a", 0, 0, 0.1723], ["Mg", "3a", 0, 0, 0.4196], ["Rh", "3a", 0, 0, 0.7534]], "relaxed_in": "r²SCAN+rVV10", "before_relaxation": {"source": "a calculated one from the Alexandria database", "space_group": "R3m", "cell": {"a": 4.633, "c": 25.666}, "sites": [["Ba", "3a", 0, 0, 0], ["Ba", "3a", 0, 0, 0.17], ["Mg", "3a", 0, 0, 0.4182], ["Rh", "3a", 0, 0, 0.7522]]}}, "values": {"formation_energy_eV_per_atom": -0.172, "energy_above_hull_meV_per_atom": 88, "cohesive_energy_eV_per_atom": 3.19, "band_gap_eV": 0.0, "states_at_fermi_level_per_eV_per_atom": 0.66, "unenhanced_sommerfeld_coefficient_mJ_per_K2_per_mol_of_atoms": 1.57, "density_g_per_cm3": 4.37, "volume_Å3_per_atom": 38.13, "magnetic_order": "ferromagnetic", "kind_of_order_is_decided_in_this_method": false, "net_moment_μB_per_formula_unit": 0.64, "dimensions_of_bonding": 2, "is_polar": true, "nearest_neighbours_Å": {"Mg–Rh": 2.65, "Ba–Rh": 3.41, "Ba–Mg": 3.42}, "neighbours": {"Ba1": "3 Mg at 3.42 Å and 3 Rh at 3.43 Å", "Ba2": "3 Rh at 3.41 Å and 3 Mg at 3.42 Å", "Mg": "3 Rh at 2.65 Å and 6 Ba at 3.42 Å", "Rh": "3 Mg at 2.65 Å and 6 Ba (3 at 3.41 and 3 at 3.43 Å)"}, "lowest_mixture_of_other_formulas": [{"formula": "Ba4Rh", "space_group": "P3_121", "share_of_atoms": 0.625, "formation_energy_eV_per_atom": -0.175, "structure_is_by_analogy": true}, {"formula": "Mg2Rh", "space_group": "I4/mmm", "share_of_atoms": 0.375, "formation_energy_eV_per_atom": -0.4, "structure_is_from": "the Materials Project"}], "energy_above_that_mixture_meV_per_atom": 88}, "notes_on_the_results": {"notes": ["The strongest bonds, judged by their lengths, form layers, and the shortest contact between those is Ba–Ba at 4.84 Å.", "The magnetic order is undecided, since no order with opposed spins was tried."]}, "run_times": {"relaxation_and_ground_state": ["The learned potential PET-MAD, first guess at the structure, which DFT may not use (4 atoms): 14 s on 4 vCPUs (Intel Xeon).", "r²SCAN+rVV10 single point, 4 runs (4 atoms): from 8 s (338 k-points, light settings) to 24 s (338 k-points, spin-polarised, light settings) on 4 vCPUs (AMD EPYC), summing to 69 s.", "r²SCAN+rVV10 relaxation, 3 runs (4 atoms, 4 steps): from 13 s (256 k-points, spin-polarised) to 62 s (1,728 k-points, spin-polarised) on 16 vCPUs (AMD EPYC), summing to 93 s.", "r²SCAN+rVV10 relaxation (4 atoms, 256 k-points, 5 steps): 27 s on 4 vCPUs (AMD EPYC).", "r²SCAN+rVV10 single point with band energies, 3 runs (4 atoms, 1,728 k-points, spin-polarised): from 27 s (bands at 154 k-points) to 32 s (bands at 90 k-points) on 16 vCPUs (AMD EPYC), summing to 90 s.", "Together these used 56 vCPU-minutes."]}}